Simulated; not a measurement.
{"formula": "Pt2TaGa", "space_group": "P4/mmm", "property": "plasma frequency and Fermi velocity", "method": {"name": "r²SCAN", "program": "The DFT code and BoltzTraP2 26.3.1", "known_error": "In our tests on 28 metals, its plasma frequencies missed the measured ones by 13% in the median and were mostly too high, most of all in the magnets Fe and FeSn, at 1.7 and 2.6 times the measured."}, "notes": ["BoltzTraP2 interpolated the bands from 5049 irreducible k-points. The sums over the Fermi surface are at 300 K, without spin–orbit coupling. The plasma frequency is Drude's, unscreened. All electrons are taken to have one mean free path λ, which isn't calculated. Correlations that make electrons heavier are left out."], "structure": {"cell": {"a": 2.87, "c": 7.503}, "sites": [["Pt", "2g", 0, 0, 0.2631], ["Ta", "1c", 0.5, 0.5, 0], ["Ga", "1d", 0.5, 0.5, 0.5]], "relaxed_in": "r²SCAN", "starting_structure": "a calculated one from the Alexandria database"}, "values": {"plasma_frequency_eV": 5.89, "rms_fermi_velocity_1e5_m_per_s": 5.27, "resistivity_times_mean_free_path_1e-16_ohm_m2": 8.52, "lowest_plasma_frequency_eV": 5.86, "highest_plasma_frequency_eV": 5.9, "resistivity_times_mean_free_path_along_best_axis_1e-16_ohm_m2": 8.16, "resistivity_times_mean_free_path_along_worst_axis_1e-16_ohm_m2": 9.35}, "ground_state": {"method": "r²SCAN", "program": "dft", "energy_above_hull_meV_per_atom": 141, "magnetic_order": "none"}, "notes_on_the_results": {"notes": ["The plasma frequency is 5.90 eV in the ab plane and 5.86 along c, with a root mean square of 5.89. On their own k-mesh, these sums have 0.74 states per eV and atom at the Fermi level.", "The resistivity times λ is 8.16 × 10⁻¹⁶ Ω m² in the ab plane and 9.35 along c, with a harmonic mean of 8.52."]}, "run_times": {"this_property": ["r²SCAN single point with band energies, 7 runs (4 atoms, 726 k-points): from 11 s (bands at 288 k-points) to 23 s (bands at 320 k-points) on 4 vCPUs (Intel Xeon), summing to 2.2 min.", "r²SCAN single point with band energies, 4 runs (4 atoms, 726 k-points): from 10 s (bands at 1,683 k-points) to 14 s (bands at 1,887 k-points) on 16 vCPUs (Intel Xeon), summing to 46 s.", "BoltzTraP2, band interpolation and Boltzmann transport, 4 runs (4 atoms, 5 bands): from 9 s (126 irreducible k-points) to 36 s (1,887 irreducible k-points) on 4 vCPUs (AMD EPYC), summing to 72 s.", "BoltzTraP2, band interpolation and Boltzmann transport (4 atoms, 5 bands, 5,049 irreducible k-points): 80 s on 32 vCPUs (AMD EPYC).", "Together these used 69 vCPU-minutes."]}}